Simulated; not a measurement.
{"series": "Binding of L, with a charge of −1, to give In(III) with 2 × L, at a net charge of +1", "what_changes": "the ligand L", "about": "These values are gathered from the members' own records, and the series may have further members that aren't given here. A pair of members is compared in the methods that have both. The methods disagree on it if two put it in opposite orders, each by more than any stated margin, and it's otherwise too close to tell if one is within that margin. Signs are counted likewise. A percentage is null where the mean size is within the margin. Agreement between methods doesn't show that they're right.", "quantities": [{"quantity": "log₁₀ K of binding, with 12 outer waters", "methods_and_checks": ["Single points in def2-TZVPD and SMD water, with any CCSD(T) in a local approximation (DLPNO) and near its basis limit, on B3LYP-D4's structures and vibrations of the lowest forms that a learned potential proposed, at 25 °C. Any CCSD(T) has ωB97M-V's outer waters. All methods share their arrangements, which scatter by about 6 kJ/mol a solute, so small differences between members may be chance. Against 553 binding constants that were measured, or follow from measured constants, ωB97M-V's values with 12 outer waters were 2.5 powers of ten off on average (50% of their mean size), with a mean error of +1.8. The other methods' average misses were: PBE0-D3(BJ) 3.3, r²SCAN-D4 2.9, CCSD(T) 2.5 (on 131). Between like-charged cases that differ only in the ion or the ligand, the 2741 changes were off by 67% of their measured mean size, and 92% of the 1754 of a power of ten or more had the right sign. Within one oxidation state, the 2708 changes were off by 67% of their measured mean size, and 92% of the 1736 of a power of ten or more had the right sign. The check of ωB97M-V, whose marks were 2 powers of ten, 50% and 85%, was missed."], "members": [{"member": "5-aminotetrazolate, as CH₂N₅⁻", "note": "[In(CH₃N₅)(OH)(H₂O)₄]²⁺ + CH₂N₅⁻ ⇌ [In(CH₂N₅)(CH₃N₅)(OH)(H₂O)₃]⁺ + H₂O.", "ωB97M-V": 3.9, "PBE0-D3(BJ)": 2.9, "r²SCAN-D4": 2.9}, {"member": "acetate, as C₂H₃O₂⁻", "note": "[In(C₂H₃O₂)(H₂O)₅]²⁺ + C₂H₃O₂⁻ ⇌ [In(C₂H₃O₂)₂(H₂O)₄]⁺ + H₂O.", "ωB97M-V": 3.0, "PBE0-D3(BJ)": 4.9, "r²SCAN-D4": 2.7}, {"member": "acetylacetonate, as C₅H₇O₂⁻", "note": "[In(C₅H₇O₂)(H₂O)₄]²⁺ + C₅H₇O₂⁻ ⇌ [In(C₅H₇O₂)₂(H₂O)₂]⁺ + 2 H₂O. Its record lists a doubt.", "ωB97M-V": 7.0, "PBE0-D3(BJ)": 6.8, "r²SCAN-D4": 6.6}, {"member": "bromide, as Br⁻", "note": "[InBr(H₂O)₅]²⁺ + Br⁻ ⇌ [InBr₂(H₂O)₄]⁺ + H₂O.", "ωB97M-V": 1.4, "PBE0-D3(BJ)": 2.5, "r²SCAN-D4": 1.4, "CCSD(T)": 2.6}, {"member": "chloride, as Cl⁻", "note": "[InCl(H₂O)₅]²⁺ + Cl⁻ ⇌ [InCl₂(H₂O)₄]⁺ + H₂O.", "ωB97M-V": 5.0, "PBE0-D3(BJ)": 5.4, "r²SCAN-D4": 4.8, "CCSD(T)": 6.3}, {"member": "fluoride, as F⁻", "note": "[InF(H₂O)₅]²⁺ + F⁻ ⇌ [InF₂(H₂O)₄]⁺ + H₂O. Its record lists a doubt.", "ωB97M-V": 4.2, "PBE0-D3(BJ)": 4.1, "r²SCAN-D4": 4.3, "CCSD(T)": 6.1}, {"member": "glycinate, as C₂H₄NO₂⁻", "note": "[In(C₂H₄NO₂)(H₂O)₄]²⁺ + C₂H₄NO₂⁻ ⇌ [In(C₂H₄NO₂)₂(H₂O)₂]⁺ + 2 H₂O.", "ωB97M-V": 7.2, "PBE0-D3(BJ)": 8.7, "r²SCAN-D4": 7.1, "CCSD(T)": 8.5}, {"member": "iodide, as I⁻", "note": "[InI(H₂O)₅]²⁺ + I⁻ ⇌ [InI₂(H₂O)₄]⁺ + H₂O.", "ωB97M-V": -0.6, "PBE0-D3(BJ)": 0.6, "r²SCAN-D4": 0.0, "CCSD(T)": 0.3}, {"member": "nitrate, as NO₃⁻", "note": "[In(NO₃)(H₂O)₅]²⁺ + NO₃⁻ ⇌ [In(NO₃)₂(H₂O)₄]⁺ + H₂O.", "ωB97M-V": 1.5, "PBE0-D3(BJ)": 1.6, "r²SCAN-D4": 2.5, "CCSD(T)": 2.6}, {"member": "peroxide, as HO₂⁻", "note": "[In(HO₂)(H₂O)₅]²⁺ + HO₂⁻ ⇌ [In(HO₂)₂(H₂O)₄]⁺ + H₂O. Its record lists a doubt.", "ωB97M-V": 3.7, "PBE0-D3(BJ)": 1.8, "r²SCAN-D4": 2.2}, {"member": "phosphate, as H₂PO₄⁻", "note": "[In(H₂PO₄)(H₂O)₅]²⁺ + H₂PO₄⁻ ⇌ [In(H₂PO₄)₂(H₂O)₄]⁺ + H₂O.", "ωB97M-V": 1.6, "PBE0-D3(BJ)": 1.8, "r²SCAN-D4": 1.3}, {"member": "silicate, as H₃SiO₄⁻", "note": "[In(H₃SiO₄)(H₂O)₅]²⁺ + H₃SiO₄⁻ ⇌ [In(H₃SiO₄)₂(H₂O)₅]⁺.", "ωB97M-V": 5.6, "PBE0-D3(BJ)": 2.5, "r²SCAN-D4": 3.5}], "agreement": {"margin": 0.5, "all methods": {"on_each_member's_sign": {"agree": 11, "disagree": 1}, "on_each_pair's_order": {"agree": 43, "disagree": 8, "too_close_to_tell": 15}}, "PBE0-D3(BJ) against ωB97M-V": {"on_each_member's_sign": {"agree": 11, "disagree": 1}, "on_each_pair's_order": {"agree": 46, "disagree": 7, "too_close_to_tell": 13}, "mean_difference": 0.00833, "mean_absolute_difference_as_percent_of_the_mean_size": 28.4, "mean_absolute_difference_in_changes_between_members_as_percent_of_their_mean_size": 58.8}, "r²SCAN-D4 against ωB97M-V": {"on_each_member's_sign": {"agree": 11, "disagree": 0, "too_close_to_tell": 1}, "on_each_pair's_order": {"agree": 51, "disagree": 2, "too_close_to_tell": 13}, "mean_difference": -0.35, "mean_absolute_difference_as_percent_of_the_mean_size": 17.0, "mean_absolute_difference_in_changes_between_members_as_percent_of_their_mean_size": 34.1}, "CCSD(T) against ωB97M-V": {"on_each_member's_sign": {"agree": 5, "disagree": 0, "too_close_to_tell": 1}, "on_each_pair's_order": {"agree": 13, "disagree": 0, "too_close_to_tell": 2}, "mean_difference": 1.28, "mean_absolute_difference_as_percent_of_the_mean_size": 38.7, "mean_absolute_difference_in_changes_between_members_as_percent_of_their_mean_size": 10.9}}}, {"quantity": "log₁₀ K of binding, with no outer waters", "methods_and_checks": ["Single points in def2-TZVPD and SMD water, with any CCSD(T) in a local approximation (DLPNO) and near its basis limit, on B3LYP-D4's structures and vibrations of the lowest forms that a learned potential proposed, at 25 °C. Each species' form was chosen by ωB97M-V, allowing for outer waters, and so needn't be its lowest without them, or in another method. Against 553 binding constants that were measured, or follow from measured constants, ωB97M-V's values with no outer waters were 9.3 powers of ten off on average (185% of their mean size), with a mean error of +9.3. Between like-charged cases that differ only in the ion or the ligand, the 2741 changes were off by 121% of their measured mean size, and 93% of the 1754 of a power of ten or more had the right sign. Within one oxidation state, the 2708 changes were off by 120% of their measured mean size, and 93% of the 1736 of a power of ten or more had the right sign. The check of ωB97M-V, whose marks were 2 powers of ten, 50% and 85%, was missed."]}, {"quantity": "the product's shortest bond from the centre to that ligand, in Å", "methods_and_checks": ["B3LYP-D4 in C-PCM water, with no outer waters. Each species' form was chosen by ωB97M-V, allowing for outer waters, and so needn't be its lowest without them, or in another method."], "members": [{"member": "5-aminotetrazolate, as CH₂N₅⁻", "note": "In [In(CH₂N₅)(CH₃N₅)(OH)(H₂O)₃]⁺.", "B3LYP-D4": 2.2}, {"member": "acetate, as C₂H₃O₂⁻", "note": "In [In(C₂H₃O₂)₂(H₂O)₄]⁺.", "B3LYP-D4": 2.133}, {"member": "acetylacetonate, as C₅H₇O₂⁻", "note": "In [In(C₅H₇O₂)₂(H₂O)₂]⁺.", "B3LYP-D4": 2.129}, {"member": "bromide, as Br⁻", "note": "In [InBr₂(H₂O)₄]⁺.", "B3LYP-D4": 2.577}, {"member": "chloride, as Cl⁻", "note": "In [InCl₂(H₂O)₄]⁺.", "B3LYP-D4": 2.428}, {"member": "fluoride, as F⁻", "note": "In [InF₂(H₂O)₄]⁺.", "B3LYP-D4": 2.031}, {"member": "glycinate, as C₂H₄NO₂⁻", "note": "In [In(C₂H₄NO₂)₂(H₂O)₂]⁺.", "B3LYP-D4": 2.176}, {"member": "iodide, as I⁻", "note": "In [InI₂(H₂O)₄]⁺.", "B3LYP-D4": 2.784}, {"member": "nitrate, as NO₃⁻", "note": "In [In(NO₃)₂(H₂O)₄]⁺.", "B3LYP-D4": 2.183}, {"member": "peroxide, as HO₂⁻", "note": "In [In(HO₂)₂(H₂O)₅]⁺.", "B3LYP-D4": 2.13}, {"member": "phosphate, as H₂PO₄⁻", "note": "In [In(H₂PO₄)₂(H₂O)₄]⁺.", "B3LYP-D4": 2.124}, {"member": "silicate, as H₃SiO₄⁻", "note": "In [In(H₃SiO₄)₂(H₂O)₅]⁺.", "B3LYP-D4": 2.056}]}]}